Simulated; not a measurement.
{"series": "recombinative desorption, as the top layers change (reaction: Cl* + H* → HCl(g); crystal: Ge; face: (001)-2×1; cover of the other sites: H; site: neighbouring atoms of two dimers in one row)", "what_changes": "the top layers", "about": "These values are gathered from the members' own records, and the series may have further members that aren't given here. A pair of members is compared in the methods that have both. The methods disagree on it if two put it in opposite orders, each by more than any stated margin, and it's otherwise too close to tell if one is within that margin. Signs are counted likewise. A percentage is null where the mean size is within the margin. Agreement between methods doesn't show that they're right.", "quantities": [{"quantity": "the largest rise on the whole way from the reactants to the products, any desorption included, in eV", "methods_and_checks": ["Plane-wave PAW DFT on slabs in the DFT code, with no zero-point terms. A learned potential proposed the structures, r²SCAN+rVV10 converged them, and any other method is a single point on those. This sort of step missed our check against measurements. Against 6 measured barriers to the desorption of H₂ from Si, Ge and diamond, and of HCl and HBr from Ge, with zero-point terms added and the lowest of our mechanisms for each, r²SCAN+rVV10 was off by 0.33 eV on average (15% of their mean size), and too high in 4. On the same structures the error was 0.34 eV (15%) in HSE06-D3(BJ), 0.43 eV (19%) in rev-vdW-DF2, 0.49 eV (21%) in RPBE. Of 8 differences over 0.3 eV between those cases, r²SCAN+rVV10 had the right sign in 8, and was off by 0.63 eV (39%) on average. Most of the references rest on desorption peaks with an assumed prefactor, and are uncertain by about 15%. The largest misses, on diamond, are each for one mechanism. RPBE has no dispersion term, so can put a state that dispersion binds, as it does a large adsorbed molecule, far too high. The methods' agreement is therefore also counted without it. A value “on a cluster” is a hybrid's on the slab, corrected to the named method on a cluster that is cut from it, and so isn't independent of that hybrid's."], "members": [{"member": "the crystal's own, at neighbouring atoms of two dimers in one row (Ge–Cl and Ge–H)", "note": "No saddle was found.", "r²SCAN+rVV10": 2.36, "HSE06-D3(BJ)": 2.35, "rev-vdW-DF2": 1.92, "RPBE": 1.66, "ωB97M-V on a cluster": 2.46}, {"member": "with its top layer of Si, at neighbouring atoms of two dimers in one row (Si–Cl and Si–H)", "note": "Its own record lists a doubt.", "r²SCAN+rVV10": 3.14, "HSE06-D3(BJ)": 3.14, "rev-vdW-DF2": 3.04, "RPBE": 2.72}], "agreement": {"margin": 0.03, "all methods but RPBE and ωB97M-V on a cluster": {"on_each_member's_sign": {"agree": 2, "disagree": 0}, "on_each_pair's_order": {"agree": 1, "disagree": 0}}, "all methods": {"on_each_member's_sign": {"agree": 2, "disagree": 0}, "on_each_pair's_order": {"agree": 1, "disagree": 0}}, "HSE06-D3(BJ) against r²SCAN+rVV10": {"on_each_member's_sign": {"agree": 2, "disagree": 0}, "on_each_pair's_order": {"agree": 1, "disagree": 0}, "mean_difference": -0.005, "mean_absolute_difference_as_percent_of_the_mean_size": 0.2, "mean_absolute_difference_in_changes_between_members_as_percent_of_their_mean_size": 1.3}, "rev-vdW-DF2 against r²SCAN+rVV10": {"on_each_member's_sign": {"agree": 2, "disagree": 0}, "on_each_pair's_order": {"agree": 1, "disagree": 0}, "mean_difference": -0.27, "mean_absolute_difference_as_percent_of_the_mean_size": 9.8, "mean_absolute_difference_in_changes_between_members_as_percent_of_their_mean_size": 43.6}, "RPBE against r²SCAN+rVV10": {"on_each_member's_sign": {"agree": 2, "disagree": 0}, "on_each_pair's_order": {"agree": 1, "disagree": 0}, "mean_difference": -0.56, "mean_absolute_difference_as_percent_of_the_mean_size": 20.4, "mean_absolute_difference_in_changes_between_members_as_percent_of_their_mean_size": 35.9}}}, {"quantity": "the reaction energy, in eV", "methods_and_checks": ["Plane-wave PAW DFT on slabs in the DFT code, with no zero-point terms. A learned potential proposed the structures, r²SCAN+rVV10 converged them, and any other method is a single point on those. This sort of step missed our check against measurements. Against 6 measured barriers to the desorption of H₂ from Si, Ge and diamond, and of HCl and HBr from Ge, with zero-point terms added and the lowest of our mechanisms for each, r²SCAN+rVV10 was off by 0.33 eV on average (15% of their mean size), and too high in 4. On the same structures the error was 0.34 eV (15%) in HSE06-D3(BJ), 0.43 eV (19%) in rev-vdW-DF2, 0.49 eV (21%) in RPBE. Of 8 differences over 0.3 eV between those cases, r²SCAN+rVV10 had the right sign in 8, and was off by 0.63 eV (39%) on average. Most of the references rest on desorption peaks with an assumed prefactor, and are uncertain by about 15%. The largest misses, on diamond, are each for one mechanism. RPBE has no dispersion term, so can put a state that dispersion binds, as it does a large adsorbed molecule, far too high. The methods' agreement is therefore also counted without it. A value “on a cluster” is a hybrid's on the slab, corrected to the named method on a cluster that is cut from it, and so isn't independent of that hybrid's."], "members": [{"member": "the crystal's own, at neighbouring atoms of two dimers in one row (Ge–Cl and Ge–H)", "r²SCAN+rVV10": 2.36, "HSE06-D3(BJ)": 2.35, "rev-vdW-DF2": 1.92, "RPBE": 1.66, "ωB97M-V on a cluster": 2.46}, {"member": "with its top layer of Si, at neighbouring atoms of two dimers in one row (Si–Cl and Si–H)", "note": "Its own record lists a doubt.", "r²SCAN+rVV10": 3.14, "HSE06-D3(BJ)": 3.14, "rev-vdW-DF2": 3.04, "RPBE": 2.72}], "agreement": {"margin": 0.03, "all methods but RPBE and ωB97M-V on a cluster": {"on_each_member's_sign": {"agree": 2, "disagree": 0}, "on_each_pair's_order": {"agree": 1, "disagree": 0}}, "all methods": {"on_each_member's_sign": {"agree": 2, "disagree": 0}, "on_each_pair's_order": {"agree": 1, "disagree": 0}}, "HSE06-D3(BJ) against r²SCAN+rVV10": {"on_each_member's_sign": {"agree": 2, "disagree": 0}, "on_each_pair's_order": {"agree": 1, "disagree": 0}, "mean_difference": -0.005, "mean_absolute_difference_as_percent_of_the_mean_size": 0.2, "mean_absolute_difference_in_changes_between_members_as_percent_of_their_mean_size": 1.3}, "rev-vdW-DF2 against r²SCAN+rVV10": {"on_each_member's_sign": {"agree": 2, "disagree": 0}, "on_each_pair's_order": {"agree": 1, "disagree": 0}, "mean_difference": -0.27, "mean_absolute_difference_as_percent_of_the_mean_size": 9.8, "mean_absolute_difference_in_changes_between_members_as_percent_of_their_mean_size": 43.6}, "RPBE against r²SCAN+rVV10": {"on_each_member's_sign": {"agree": 2, "disagree": 0}, "on_each_pair's_order": {"agree": 1, "disagree": 0}, "mean_difference": -0.56, "mean_absolute_difference_as_percent_of_the_mean_size": 20.4, "mean_absolute_difference_in_changes_between_members_as_percent_of_their_mean_size": 35.9}}}]}